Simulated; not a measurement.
{"formula": "As2Te3", "space_group": "C2/m", "property": "relaxed structure and ground state", "method": {"name": "RPBE", "program": "dft", "in_general": "The crystal is relaxed with density functional theory in a plane-wave PAW code, using RPBE, a GGA functional, with spin. DFT starts from a learned potential's guess (PET-MAD or PET-OMat) where that lies near the starting structure, and from the starting structure too where the guess goes far. A few collinear magnetic orders are tried wherever a moment survives, and the relaxation keeps the starting symmetry unless such an order lowers it. All this is at 0 K, for perfectly ordered crystals, without zero-point energy, spin–orbit coupling, a Hubbard U or long-range dispersion forces.", "caveats": ["Spin–orbit coupling, which is left out, may narrow or close this gap. In our tests on 257 tellurides, pooled over methods from PBE and r²SCAN to hybrids and G₀W₀, it took 0.2 eV off the gap in the median, and up to 0.6."]}, "caution": "Some of these results are doubtful; see the notes after them.", "values": {"volume_Å3_per_atom": 42.56, "density_g_per_cm3": 4.16, "formation_energy_eV_per_atom": 0.008, "band_gap_eV": 0.49, "least_direct_gap_eV": 0.6, "magnetic_order": "none"}, "structure": {"cell": {"a": 19.837, "b": 4.086, "c": 10.54, "beta": 94.83}, "sites": [["As", "4i", 0.1575, 0, 0.4276], ["As", "4i", 0.2815, 0, 0.861], ["Te", "4i", 0.1596, 0, 0.976], ["Te", "4i", 0.2755, 0, 0.3271], ["Te", "4i", 0.4064, 0, 0.7117]], "relaxed_in": "RPBE", "starting_structure": "a measured one from the Crystallography Open Database", "before_relaxation": {"space_group": "C2/m", "cell": {"a": 14.337, "b": 4.015, "c": 9.887, "beta": 95.06}, "sites": [["As", "4i", 0.1129, 0, 0.4404], ["As", "4i", 0.299, 0, 0.8592], ["Te", "4i", 0.1253, 0, 0.9637], ["Te", "4i", 0.278, 0, 0.3406], ["Te", "4i", 0.4711, 0, 0.7116]]}}, "measured": ["The calculation began from the structure of COD 9017478 (Morin et al., Inorganic Chemistry 54, 9936, 2015)."], "notes_on_the_results": {"notes": ["Relaxed As₂Te₃: space group C2/m, 10 atoms in the primitive cell, 42.56 Å³ per atom, 4.16 g/cm³", "Neighbours: As1 has 3 Te (1 at 2.65 and 2 at 2.76 Å). As2 has 6 Te at 2.79 to 3.04 Å. Te1 has 3 As (1 at 2.79 and 2 at 2.86 Å). Te2 has 3 As (1 at 2.65 and 2 at 3.00 Å). Te3 has 3 As (2 at 2.76 and 1 at 3.04 Å).", "The strongest bonds, judged by their lengths, form chains, and the shortest contact between those is As–Te at 3.47 Å.", "DFT ends in this structure both from the starting structure and from a learned potential's guess.", "Formation energy: 0.008 eV per atom, from grey As (space group R-3m) and trigonal Te (space group P3_121).", "Magnetism: no moments survive from a start with parallel spins.", "Band gap (RPBE): 0.49 eV, indirect, from a point near k = (1, 0.18, 0) to the zone-boundary point k = (1, 0, −0.5). The least direct gap is 0.60 eV, at the zone-boundary point k = (1, 0, −0.5). Spin–orbit coupling, which is left out, may narrow or close this gap. In our tests on 257 tellurides, pooled over methods from PBE and r²SCAN to hybrids and G₀W₀, it took 0.2 eV off the gap in the median, and up to 0.6. Here k is in the reciprocal axes of the conventional cell."], "on_the_method": {"caveats": ["Its layers, chains or molecules are all but unbound in this functional, so its volume probably depends on where the relaxation stopped."]}}, "run_times": {"this_calculation": ["RPBE single point, 2 runs (10 atoms, spin-polarised): 9 s (40 k-points) and 12 s (36 k-points) on 4 vCPUs.", "RPBE relaxation, 3 runs (10 atoms): from 10 s (60 k-points, 7 steps) to 32 s (81 k-points, 16 steps) on 16 vCPUs, summing to 56 s.", "RPBE relaxation, 2 runs (10 atoms): 15 s (24 k-points, 11 steps) and 23 s (40 k-points, 12 steps) on 4 vCPUs (AMD EPYC).", "RPBE single point with band energies (10 atoms, 60 k-points, bands at 97 k-points): 9 s on 16 vCPUs (AMD EPYC).", "RPBE single point with band energies (10 atoms, 60 k-points, bands at 19 k-points): 9 s on 4 vCPUs (AMD EPYC).", "Together these used 22 vCPU-minutes."]}}